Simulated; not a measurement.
{"fragment": "Ru(cymene)(chd)", "formula": "RuC16H22", "covered_by": "CO*, 10 in the cell, or 5.9 a nm²", "abbreviations": {"cymene": "p-cymene, C10H14", "chd": "1,3-cyclohexadiene, C6H8"}, "face": "Ru(10-15)", "about": "Part of a network of reactions for the thermal atomic layer deposition of Ru on itself. The slab was cut from the crystal at rev-vdW-DF2's lattice (a = 2.711, c = 4.276 Å), and is 7.2 Å thick, with its lowest 50% of atoms held. It has narrow (0001) terraces, between steps of both close-packed sorts. In rev-vdW-DF2's tests of this slab with Cl, CO and an adatom, a finer k-mesh than the energies' moved an energy of adsorption by up to 0.01 eV (0.6%), a wider cell (where the site was the same) by 0.01 eV (0.6%), and more held layers by 0.13 eV (7.0%), where the percentages are of those energies' mean size.", "method": "Plane-wave PAW DFT in our DFT code. rev-vdW-DF2 made the structures and vibrations, from starts that learned potentials proposed, and r²SCAN+rVV10, optB88-vdW and RPBE are single points on those structures. optB88-vdW is close kin to rev-vdW-DF2, so their agreement shows little. RPBE has no dispersion, so it binds large fragments too weakly, to the slab and to each other. A star marks what is adsorbed. Energies are electronic, with no zero-point energy unless they say so. PET-MAD ran with D3 dispersion. The slab is Ru100, with its lowest 50 atoms held, in a cell of 1.69 nm² by 25 Å, with a dipole correction. Its k-mesh is 2×2 shifted for structures and 2×2 shifted for energies, which are extrapolated from a Gaussian smearing of 0.2 eV. Each energy had a search for lower electronic states. rev-vdW-DF2's also tested for a magnet, and the other methods have spin only where it found one. In a bond or a structure the slab's atoms are marked (s) and the layer's (l), and z is from the slab's highest atom under the layer alone. Atoms count as bonded within 1.22 times the sum of their covalent radii plus 0.1 Å, and hollows of different stacking aren't told apart. Wavenumbers are with the slab held still, so by the reduced mass the stretch of a bond to one of its atoms is too low, by up to about half where that atom is much the lighter. The layer is held still too, so the stretch of a heavy atom's bond to one of its light atoms can be several times too low. The layer's copies are spectators, and whatever the equation names is added to them. Every structure has that same count, which stay whole on the slab but are arranged anew, and its energy is taken against the layer alone, as its own search arranged it, which needn't be the lowest way. What is added can squeeze the spectators into the rest of a small cell, which can cost more than on a wide face at this coverage. Only a metal atom that is added, bare or in a complex, may bond to spectators, and not if one of its ligands is their like. Any other bond to one counts as another species, and so as another step. Whether such a layer would form, or last at a process's temperature, isn't tested here.", "the_layer_alone_in_rev-vdW-DF2": {"copies_by_their_bonds": {"C to 2 Ru": 10}}, "known_errors": ["Against 9 binding energies of H, O and small molecules on Ru, Rh and Ir, derived from measurements, the mean absolute error was 0.33 eV (29% of the mean size) in rev-vdW-DF2, 0.49 (43%) in r²SCAN+rVV10, 0.33 (29%) in optB88-vdW and 0.29 (25%) in RPBE. In rev-vdW-DF2, all of them were too strong. RPBE's error is mostly that of NH₃ and two alkanes, which it binds too weakly or not at all. In rev-vdW-DF2, 7 differences between them of over 0.2 eV (0.61 on average) were 25% off, and 100% had the right sign. So rev-vdW-DF2 missed our pass mark (0.2 eV and 25%, with differences under 50% off and 85% right in sign). Trends between faces are barely tested. No measured case had a halogen, a precursor or a large ligand, or was on Mo or a compound.", "In all 26 whole reactions that were checked against tabulated enthalpies (of metal halides, carbonyls and RuO₄), all four methods put the way from the gaseous precursor to the film too far uphill, by a mean 1.6 to 1.9 eV a molecule (47% to 57% of the mean size). Their spread doesn't show this error, and how it's shared among the steps is unknown.", "That check is of clean faces. Among spectators only two values were checked, water's binding among O on Ru and CO's barrier to burning among O on Rh (with 0.44 of a layer, against the measured 0.5), and the mean absolute error was 0.18 eV (20% of the mean size) in rev-vdW-DF2, 0.33 (37%) in r²SCAN+rVV10, 0.18 (21%) in optB88-vdW and 0.27 (30%) in RPBE. These are too few for a pass.", "A lower arrangement may exist. A fragment that is no step's reactant has seldom had such a start.", "Of 161 random states and tops on covered faces, a search twice as long from another seed found one lower by over 0.1 eV for 29 (18%), by 1.12 eV at most, and only a higher one for 25. It found one for 1 of the 2 that had none.", "In 14 random cases with no spin in the narrower cells, VASP's r²SCAN+rVV10 gave the saddles' heights over their two ends within 0.008 eV of this program's on average (1.0% of their mean size), and 0.04 eV at worst."], "search": "The learned potential PET-MAD relaxed 56 starts, and then 32 changes to the lowest. The starts brought the free molecule down onto the layer or into a hole in it, or took its poses from the clean face, so a lower form may lie behind a barrier. One more had DFT's state on the clean face, held while the spectators settled. Some were set aside, as it broke up (5 starts). Another learned potential relaxed the lowest again. DFT relaxed 5 of the proposed structures.", "reaction": "Ru(cymene)(chd)(g) → Ru(cymene)(chd)*", "its_energy_eV": {"covered": {"rev-vdW-DF2": -4.26, "r²SCAN+rVV10": -5.24, "optB88-vdW": -4.25, "RPBE": 1.31, "range": "6.55 eV, 174% of their mean size (0.99 eV without RPBE)", "signs": "differ, but only by RPBE's"}, "clean": {"rev-vdW-DF2": -5.67, "r²SCAN+rVV10": -6.4, "optB88-vdW": -5.51, "RPBE": -2.05}}, "rise_from_the_clean_face_eV": {"rev-vdW-DF2": 1.41, "r²SCAN+rVV10": 1.16, "optB88-vdW": 1.25, "RPBE": 3.36, "range": "2.20 eV, 123% of their mean size (0.25 eV without RPBE)", "signs": "agree"}, "in_rev-vdW-DF2": {"bonded": "Ru to 5 Ru; C to 1 Ru (×9)", "bonded_on_the_clean_face": "Ru to 5 Ru; C to 1 Ru (×8); C to 2 Ru", "bonds_to_the_slab_Å": {"Ru1–Ru(s)": [2.48, 2.56, 2.56, 2.64, 2.67], "C6–Ru(s)": [2.18], "C7–Ru(s)": [2.48], "C9–Ru(s)": [2.21], "C11–Ru(s)": [2.26], "C22–Ru(s)": [2.29], "C24–Ru(s)": [2.45], "C26–Ru(s)": [2.31], "C28–Ru(s)": [2.24], "C30–Ru(s)": [2.17]}, "own_bonds_Å": {"C2–C6": 1.5, "C6–C7": 1.44, "C7–C9": 1.44, "C9–C11": 1.47, "C11–C12": 1.52, "C12–C14": 1.52, "C12–C18": 1.54, "C11–C22": 1.43, "Ru1–C24": 2.46, "C6–C24": 1.44, "C22–C24": 1.45, "C26–C28": 1.48, "C28–C30": 1.44, "C30–C32": 1.51, "C32–C35": 1.53, "Ru1–C38": 2.09, "C26–C38": 1.48, "C35–C38": 1.52}, "bader_charge_e": -0.17, "bader_charges_e": {"Ru1": 0.26, "C2": 0.03, "C6": -0.09, "C7": -0.12, "C9": -0.11, "C11": -0.09, "C12": 0.08, "C14": 0.03, "C18": 0.02, "C22": -0.13, "C24": -0.13, "C26": -0.15, "C28": -0.17, "C30": -0.14, "C32": 0.05, "C35": 0.05, "C38": -0.15}, "work_function_eV": {"the_layer_alone": 6.59, "with_it": 4.95}, "wavenumbers_cm-1": "72 88 104 110 120 127 136 141 172 186 192 199 206 212 218 242 254 258 264 273 283 297 345 368 374 399 428 431 450 503 505 526 529 533 567 637 671 673 733 772 780 785 796 827 846 848 848 865 880 891 904 917 926 938 969 972 987 997 1018 1032 1043 1067 1096 1102 1112 1124 1149 1158 1164 1177 1226 1234 1261 1281 1286 1292 1305 1321 1324 1326 1344 1349 1356 1357 1364 1367 1370 1381 1406 1411 1428 1431 1438 1442 1445 2564 2704 2746 2861 2870 2887 2938 2954 2990 3004 3006 3009 3010 3014 3026 3043 3045 3048 3058 3068 3069 3096", "to_the_nearest_spectators_Å": ["H34–O(l) 2.26", "H8–O(l) 2.39", "H27–C(l) 2.39"], "structure_Å": "Ru1 0.00 0.00 0.49; C2 3.78 -1.27 2.49; H3 4.38 -1.89 1.79; H4 3.00 -1.92 2.91; H5 4.49 -0.98 3.28; C6 3.19 -0.04 1.83; C7 4.07 0.95 1.29; H8 5.14 0.71 1.30; C9 3.70 2.34 1.22; H10 4.50 3.07 1.37; C11 2.37 2.75 1.69; C12 2.32 4.10 2.40; H13 2.86 4.83 1.75; C14 0.93 4.64 2.68; H15 0.98 5.58 3.24; H16 0.30 3.93 3.25; H17 0.35 4.88 1.75; C18 3.11 3.99 3.72; H19 3.17 4.98 4.20; H20 2.60 3.30 4.41; H21 4.13 3.63 3.56; C22 1.42 1.73 2.03; H23 0.53 2.02 2.58; C24 1.83 0.34 2.09; H25 1.28 -0.33 2.76; C26 -2.48 -0.81 1.54; H27 -3.02 0.12 1.71; C28 -3.27 -2.04 1.78; H29 -4.26 -1.94 2.25; C30 -2.59 -3.30 1.95; H31 -3.13 -4.07 2.51; C32 -1.10 -3.25 2.14; H33 -0.74 -4.15 2.67; H34 -0.52 -3.27 1.17; C35 -0.67 -1.97 2.86; H36 -1.16 -1.96 3.85; H37 0.41 -2.00 3.04; C38 -1.12 -0.72 2.11; H39 -1.02 0.20 2.73; Ru(s) -0.80 1.22 -1.61; Ru(s) 0.52 -1.21 -1.61; Ru(s) -2.09 -1.02 -0.74; Ru(s) 1.21 2.27 -0.19; Ru(s) 2.45 -0.17 -0.22; Ru(s) 3.72 2.12 -0.98; Ru(s) -3.31 -3.27 -0.09; O(l) 1.69 -3.37 1.58; O(l) 6.61 2.19 2.47; C(l) -5.39 0.42 1.50"}, "doubts": ["Some of these results are doubtful; see the notes after them."], "notes_on_the_results": {"doubts": ["Ru(cymene)(chd)* has a ring that lies on the surface, and holds its Ru by only one carbon, so it's well on the way to splitting.", "Ru(cymene)(chd)* on the clean face has a ring that lies on the slab, and holds its Ru by only one carbon, so it's well on the way to splitting."]}, "run_times": ["a search for a fragment's layers with the learned potential PET-MAD (170 atoms): 7,143 s on 16 vCPUs (AMD EPYC).", "anneals by molecular dynamics, and relaxations with a learned potential, and not DFT (120 atoms): 60 s on one shared H100.", "relaxations with a learned potential, and not DFT, 2 runs (120 to 159 atoms): 2 s each on one shared H100.", "rev-vdW-DF2 relaxation of a slab in our DFT code, 9 runs (120 to 159 atoms): 477 to 1,257 s each on 16 vCPUs (AMD EPYC, Intel Xeon).", "rev-vdW-DF2 single point on a slab in our DFT code, with a search for lower electronic states, 6 runs (120 to 159 atoms): 83 to 2,729 s each on 16 vCPUs (AMD EPYC, Intel Xeon).", "a search for a fragment's poses with the learned potential PET-MAD (139 atoms): 2,611 s on 16 vCPUs (AMD EPYC).", "a search for a fragment's poses among spectators with the learned potential PET-MAD (159 atoms): 1,974 s on 16 vCPUs (AMD EPYC).", "a search for spectators' places around a held fragment with the learned potential PET-MAD (159 atoms): 198 s on 16 vCPUs (Intel Xeon).", "r²SCAN+rVV10 single point on a slab in our DFT code, with a search for lower electronic states, 4 runs (120 to 159 atoms): 634 to 8,958 s each on 16 vCPUs (AMD EPYC, Intel Xeon).", "optB88-vdW single point on a slab in our DFT code, with a search for lower electronic states, 4 runs (120 to 159 atoms): 97 to 1,274 s each on 16 vCPUs (AMD EPYC, Intel Xeon).", "RPBE single point on a slab in our DFT code, with a search for lower electronic states, 4 runs (120 to 159 atoms): 59 to 716 s each on 16 vCPUs (AMD EPYC).", "rev-vdW-DF2 force constants of an adsorbate by finite differences in our DFT code, 7 runs (159 atoms): 1,481 to 3,226 s each on 16 vCPUs (AMD EPYC, Intel Xeon).", "rev-vdW-DF2 relaxation with a molecule's height held in our DFT code, with the learned potential PET-MAD choosing the steps, 2 runs (159 atoms): 3,671 to 3,952 s each on 16 vCPUs (Intel Xeon)."]}